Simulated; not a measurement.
{"step": "MoBr4* + H* → MoBr3* + HBr*", "covered_by": "H*, 12 in the cell, or 10.7 a nm²", "face": "Mo(110)", "about": "Part of a network of reactions for the thermal atomic layer deposition of Mo on itself. The slab was cut from the crystal at rev-vdW-DF2's lattice (a = 3.149 Å), and is 6.7 Å thick, with its lowest 50% of atoms held. In rev-vdW-DF2's tests of this slab with Cl, CO and an adatom, a finer k-mesh than the energies' moved an energy of adsorption by up to 0.03 eV (1.5%), a wider cell (where the site was the same) by 0.02 eV (0.8%), and more held layers by 0.02 eV (0.9%), where the percentages are of those energies' mean size. ", "method": "Plane-wave PAW DFT in our DFT code. rev-vdW-DF2 made the structures and vibrations, from starts that learned potentials proposed, and r²SCAN+rVV10, optB88-vdW and RPBE are single points on those structures. optB88-vdW is close kin to rev-vdW-DF2, so their agreement shows little. RPBE has no dispersion, so it binds large fragments too weakly, to the slab and to each other. A star marks what is adsorbed. Energies are electronic, with no zero-point energy unless they say so. PET-MAD ran with D3 dispersion. The slab is Mo64, with its lowest 32 atoms held, in a cell of 1.12 nm² by 25 Å, with a dipole correction. Its k-mesh is 2×2 shifted for structures and 3×3 for energies, which are extrapolated from a Gaussian smearing of 0.2 eV. Each energy had a search for lower electronic states. rev-vdW-DF2's also tested for a magnet, and the other methods have spin only where it found one. In a bond or a structure the slab's atoms are marked (s) and the layer's (l), and z is from the slab's highest atom under the layer alone. Atoms count as bonded within 1.22 times the sum of their covalent radii plus 0.1 Å, and hollows of different stacking aren't told apart. Wavenumbers are with the slab held still, so by the reduced mass the stretch of a bond to one of its atoms is too low, by up to about half where that atom is much the lighter. The layer is held still too, so the stretch of a heavy atom's bond to one of its light atoms can be several times too low. The layer's copies are spectators, and whatever the equation names is added to them. Every structure has that same count, which stay whole on the slab but are arranged anew, and its energy is taken against the layer alone, as its own search arranged it, which needn't be the lowest way. What is added can squeeze the spectators into the rest of a small cell, which can cost more than on a wide face at this coverage. Only a metal atom that is added, bare or in a complex, may bond to spectators, and not if one of its ligands is their like. Any other bond to one counts as another species, and so as another step. Whether such a layer would form, or last at a process's temperature, isn't tested here. Each reactant and product is at its lowest found, in a cell of its own with the whole layer. But MoBr4* was sought by landing the free molecule, so a lower form may lie behind a barrier. A path may pass through such a form, and the values still count from the given one.", "the_layer_alone_in_rev-vdW-DF2": {"copies_by_their_bonds": {"H to 3 Mo": 12}}, "search": "The learned potential PET-MAD began 36 scans and 80 guesses with the bonds half made, and refined the lowest. DFT tried 2 of its lowest paths, and a lower one may exist. Moves between sites, of the spectators too, are taken to be faster than the step.", "known_errors": ["Against 15 barriers of small molecules on Ru, Rh, Ir and NiAl, derived from measurements (three are those of functionals that match molecular beams, one of them RPBE), the mean absolute error was 0.41 eV (46% of the mean size) in rev-vdW-DF2, 0.50 (55%) in r²SCAN+rVV10, 0.35 (39%) in optB88-vdW and 0.16 (18%) in RPBE. On average rev-vdW-DF2 put the 7 from the gas 0.56 eV (77%) too low, the 5 splittings on the surface 0.29 eV (31%) too low and the 3 recombinations 0.28 eV (22%) too high. In rev-vdW-DF2, 29 differences between them of over 0.2 eV (0.87 on average) were 58% off, and 86% had the right sign. So rev-vdW-DF2 missed our pass mark (0.2 eV and 25%, with differences under 50% off and 85% right in sign). RPBE met it. Trends between faces are barely tested. No measured case had a halogen, a precursor or a large ligand, or was on Mo or a silicide.", "In all 26 whole reactions that were checked against tabulated enthalpies (of metal halides, carbonyls and RuO₄), all four methods put the way from the gaseous precursor to the film too far uphill, by a mean 1.6 to 1.9 eV a molecule (47% to 57% of the mean size). Their spread doesn't show this error, and how it's shared among the steps is unknown.", "That check is of clean faces. Among spectators only two values were checked, water's binding among O on Ru and CO's barrier to burning among O on Rh (with 0.44 of a layer, against the measured 0.5), and the mean absolute error was 0.18 eV (20% of the mean size) in rev-vdW-DF2, 0.33 (37%) in r²SCAN+rVV10, 0.18 (21%) in optB88-vdW and 0.27 (30%) in RPBE. These are too few for a pass.", "A lower arrangement may exist. A fragment that is no step's reactant has seldom had such a start.", "Of 161 random states and tops on covered faces, a search twice as long from another seed found one lower by over 0.1 eV for 29 (18%), by 1.12 eV at most, and only a higher one for 25. It found one for 1 of the 2 that had none.", "In 14 random cases with no spin in the narrower cells, VASP's r²SCAN+rVV10 gave the saddles' heights over their two ends within 0.008 eV of this program's on average (1.0% of their mean size), and 0.04 eV at worst."], "outcome": "On the lowest proposed path DFT found no saddle, and its products relaxed straight back to the reactants. The path may rise further, so the barrier is a lower bound for it. The top is no stationary point: DFT relaxed it with its reacting coordinates held where PET-MAD's path was highest, and with springs on any other bond within the adsorbate that was about to part.", "top_above_the_reactants_eV": {"covered": {"r²SCAN+rVV10": 3.54, "optB88-vdW": 3.22, "RPBE": 2.98}}, "rates": {"about": "By transition-state theory, at kT/h over the highest in free energy of the top and the two sides, with no tunnelling, diffusion or count of equivalent paths. Where two fragments meet, a constant is per site, and is to be multiplied by both coverages. The adsorbate's atoms vibrate harmonically on a rigid slab, with imaginary modes and those under 50 cm⁻¹ raised to that, which understates the entropy of what is loosely bound. They leave out the layer's own vibrations and the entropy of its arrangements. The products apart have no energy here, so no rise to them is counted.", "°C": [200, 300, 400], "forward": {"rev-vdW-DF2_zero_point_change_to_the_top_eV": -0.07, "rev-vdW-DF2_prefactor_over_the_top_at_300_°C_per_s": "9.5e+13", "log10_rate_constant_per_s": {"rev-vdW-DF2": [-19.9, -13.9, -9.7], "r²SCAN+rVV10": [-23.1, -16.5, -11.9], "optB88-vdW": [-19.7, -13.7, -9.5], "RPBE": [-17.1, -11.6, -7.7], "range": [6.0, 4.9, 4.2], "range_without_RPBE": [3.4, 2.8, 2.4]}}}, "in_rev-vdW-DF2": {"apart": {"MoBr4*": "Mo to 4 Mo; Br to 3 Mo (×2); Br to 2 Mo", "H*": "H to 3 Mo"}, "along_the_path": {"before": {"eV_against_the_top_on_the_structures_mesh": -2.31, "parting_Mo1–Br2_Å": 2.62, "forming_Br2–H6_Å": 3.04, "bonded": "Mo to 3 Mo; Br to 2 Mo (×2); Br to 1 Mo; Br to 3 Mo; H to 3 Mo"}, "top": {"eV_against_the_top_on_the_structures_mesh": 0.0, "parting_Mo1–Br2_Å": 4.48, "forming_Br2–H6_Å": 1.52, "bonded": "Mo to 4 Mo; Br to 1 Mo; Br to 3 Mo (×2); H to 1 Mo"}}, "at_the_top": {"bonds_to_the_slab_Å": {"Mo1–Mo(s)": [2.44, 2.62, 2.65, 3.2], "Br2–Mo(s)": [3.1], "Br3–Mo(s)": [2.73, 2.81, 2.84], "Br5–Mo(s)": [2.73, 2.75, 2.83], "H6–Mo(s)": [2.17]}, "own_bonds_Å": {"Mo1–Br3": 2.59, "Mo1–Br4": 2.51, "Mo1–Br5": 2.79, "Br2–H6": 1.52}, "bader_charge_e": -1.03, "bader_charges_e": {"Mo1": 0.59, "Br2": -0.22, "Br3": -0.43, "Br4": -0.52, "Br5": -0.44, "H6": -0.01}, "work_function_eV": {"the_layer_alone": 4.84, "with_it": 5.31}, "wavenumbers_cm-1": "424i 46i 13 23 45 56 67 69 94 100 108 132 144 156 202 265 473 1479", "to_the_nearest_spectators_Å": ["H6–H(l) 2.27", "Br2–H(l) 2.90", "Br5–H(l) 2.93"], "structure_Å": "Mo1 0.00 0.00 1.90; Br2 4.14 1.29 3.02; Br3 -0.47 2.52 2.28; Br4 -0.96 -0.52 4.16; Br5 1.27 -2.47 2.22; H6 4.78 1.14 1.66; Mo(s) -1.16 -0.89 -0.06; Mo(s) -2.00 1.67 0.04; Mo(s) 1.63 -0.87 0.01; Mo(s) 0.75 1.64 0.00; Mo(s) 3.47 1.68 0.02; Mo(s) -0.27 4.17 0.01; Mo(s) -0.20 -3.41 -0.02; Mo(s) 2.52 -3.46 0.01; H(l) 5.66 -0.93 1.36; H(l) 3.82 3.35 1.01; H(l) 3.94 -2.55 1.03"}}, "doubts": ["Some of these results are doubtful; see the notes after them."], "notes_on_the_results": {"doubts": ["On PET-MAD 12 of 56 starts of MoBr4* broke up, so it may split where it reaches the slab, as most of those starts put it in a ready hole in the layer. Its state is only the lowest that stayed whole.", "In rev-vdW-DF2 4 of 6 starts of MoBr4* on the clean face didn't stay as they were. The lowest of those became Mo* + 4 Br*, 1.16 eV below the given state, which may be short-lived.", "On PET-MAD 110 of 112 starts of MoBr4* on the clean face broke up, so it may split as it lands. Its state is only the lowest that stayed whole."]}, "run_times": ["a search for a fragment's layers with the learned potential PET-MAD (90 atoms): 822 s on 16 vCPUs (AMD EPYC).", "anneals by molecular dynamics, and relaxations with a learned potential, and not DFT (76 atoms): 95 s on one shared H100.", "relaxations with a learned potential, and not DFT (76 atoms): 1 s on one shared H100.", "rev-vdW-DF2 relaxation of a slab in our DFT code, 4 runs (76 atoms): 32 to 35 s each on 16 vCPUs (AMD EPYC).", "rev-vdW-DF2 single point on a slab in our DFT code, with a search for lower electronic states, 4 runs (76 to 82 atoms): 19 to 353 s each on 16 vCPUs (AMD EPYC).", "a search for a fragment's poses with the learned potential PET-MAD (69 atoms): 486 s on 16 vCPUs (AMD EPYC).", "a search for a step's saddles with the learned potential PET-MAD, 2 runs (70 to 82 atoms): 975 to 3,790 s each on 16 vCPUs (AMD EPYC, Intel Xeon).", "a search for a fragment's poses among spectators with the learned potential PET-MAD (81 atoms): 760 s on 16 vCPUs (Intel Xeon).", "rev-vdW-DF2 search for a saddle and its ends in our DFT code, with the learned potential PET-MAD choosing the steps (82 atoms): 1,690 s on 16 vCPUs (Intel Xeon).", "r²SCAN+rVV10 single point on a slab in our DFT code, with a search for lower electronic states, 2 runs (76 to 82 atoms): 164 to 210 s each on 16 vCPUs (AMD EPYC).", "optB88-vdW single point on a slab in our DFT code, with a search for lower electronic states, 2 runs (76 to 82 atoms): 36 to 110 s each on 16 vCPUs (AMD EPYC, Intel Xeon).", "RPBE single point on a slab in our DFT code, with a search for lower electronic states, 2 runs (76 to 82 atoms): 33 to 43 s each on 16 vCPUs (AMD EPYC).", "rev-vdW-DF2 force constants of an adsorbate by finite differences in our DFT code (82 atoms): 517 s on 16 vCPUs (AMD EPYC)."]}